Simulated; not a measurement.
{"step": "Ta(CH3C(CH2)(CH3)N)* → Ta* + CH3C(CH2)(CH3)N*", "covered_by": "Si*, 24 in the cell, or 15.7 a nm²", "face": "TaSi₂(10-12)", "about": "Part of a network of reactions for the thermal atomic layer deposition of TaSi2 on itself. The slab was cut from the crystal at rev-vdW-DF2's lattice (a = 4.800, c = 6.586 Å), and is 7.6 Å thick, with its lowest 52% of atoms held and Si outermost. In rev-vdW-DF2 it had the lowest surface energy of 24 endings of 6 low-index faces that aren't polar, each in its smallest cell, at chemical potentials midway between those of the film's equilibria with its two neighbouring solids. In rev-vdW-DF2's tests of this slab with Cl, CO and an adatom, a finer k-mesh than the energies' moved an energy of adsorption by up to 0.009 eV (0.6%), a wider cell (where the site was the same) by 0.01 eV (0.7%), and more held layers by 0.06 eV (3.8%), where the percentages are of those energies' mean size.", "method": "Plane-wave PAW DFT in our DFT code. rev-vdW-DF2 made the structures and vibrations, from starts that learned potentials proposed, and r²SCAN+rVV10, optB88-vdW and RPBE are single points on those structures. optB88-vdW is close kin to rev-vdW-DF2, so their agreement shows little. RPBE has no dispersion, so it binds large fragments too weakly, to the slab and to each other. A star marks what is adsorbed. Energies are electronic, with no zero-point energy unless they say so. PET-MAD ran with D3 dispersion. The slab is Ta27Si60, with its lowest 45 atoms held, in a cell of 1.53 nm² by 27.5 Å, with a dipole correction. Its k-mesh is 2×2 shifted for structures and 3×3 shifted for energies, which are extrapolated from a Gaussian smearing of 0.2 eV. Each energy had a search for lower electronic states. rev-vdW-DF2's also tested for a magnet, and the other methods have spin only where it found one. In a bond or a structure the slab's atoms are marked (s) and the layer's (l), and z is from the slab's highest atom under the layer alone. Atoms count as bonded within 1.22 times the sum of their covalent radii plus 0.1 Å, and hollows of different stacking aren't told apart. Wavenumbers are with the slab held still, so by the reduced mass the stretch of a bond to one of its atoms is too low, by up to about half where that atom is much the lighter. The layer is held still too, so the stretch of a heavy atom's bond to one of its light atoms can be several times too low. The layer serves as the surface. Its atoms stay near their places in the lowest arrangement found in which all touch the slab, and none of the slab's moves by over about 1.8 Å. Each energy is taken against that layer alone. Whatever the equation names is added to the whole layer. Whether such a layer would form, or last at a process's temperature, isn't tested here. Each reactant and product is at its lowest found, in a cell of its own with the whole layer.", "the_layer_alone_in_rev-vdW-DF2": {"copies_by_their_bonds": {"Si to 1 Si": 7, "Si to 1 Si and 1 Ta": 4, "Si to 2 Si and 1 Ta": 4, "Si to 3 Si and 1 Ta": 3, "no bond to the slab": 2, "Si to 1 Si and 2 Ta": 2, "Si to 3 Si and 2 Ta": 1, "Si to 2 Si and 2 Ta": 1}, "contacts_of_bonding_length_between_copies": {"Si–Si": 36}, "it_rebuilds_the_face": "It moves atoms of the slab by up to about 1.6 Å."}, "search": "The learned potential PET-MAD began 18 scans and 40 guesses with the bonds half made, and refined the lowest.", "known_errors": ["Against 15 barriers of small molecules on Ru, Rh, Ir and NiAl, derived from measurements (three are those of functionals that match molecular beams, one of them RPBE), the mean absolute error was 0.41 eV (46% of the mean size) in rev-vdW-DF2, 0.50 (55%) in r²SCAN+rVV10, 0.35 (39%) in optB88-vdW and 0.16 (18%) in RPBE. On average rev-vdW-DF2 put the 7 from the gas 0.56 eV (77%) too low, the 5 splittings on the surface 0.29 eV (31%) too low and the 3 recombinations 0.28 eV (22%) too high. In rev-vdW-DF2, 29 differences between them of over 0.2 eV (0.87 on average) were 58% off, and 86% had the right sign. So rev-vdW-DF2 missed our pass mark (0.2 eV and 25%, with differences under 50% off and 85% right in sign). RPBE met it. Trends between faces are barely tested. No measured case had a halogen, a precursor or a large ligand, or was on Mo or a silicide.", "In all 26 whole reactions that were checked against tabulated enthalpies (of metal halides, carbonyls and RuO₄), all four methods put the way from the gaseous precursor to the film too far uphill, by a mean 1.6 to 1.9 eV a molecule (47% to 57% of the mean size). Their spread doesn't show this error, and how it's shared among the steps is unknown.", "That check is of clean faces. Among spectators only two values were checked, water's binding among O on Ru and CO's barrier to burning among O on Rh (with 0.44 of a layer, against the measured 0.5), and the mean absolute error was 0.18 eV (20% of the mean size) in rev-vdW-DF2, 0.33 (37%) in r²SCAN+rVV10, 0.18 (21%) in optB88-vdW and 0.27 (30%) in RPBE. These are too few for a pass.", "A lower arrangement may exist. A fragment that is no step's reactant has seldom had such a start.", "Of 161 random states and tops on covered faces, a search twice as long from another seed found one lower by over 0.1 eV for 29 (18%), by 1.12 eV at most, and only a higher one for 25. It found one for 1 of the 2 that had none.", "In 14 random cases with no spin in the narrower cells, VASP's r²SCAN+rVV10 gave the saddles' heights over their two ends within 0.008 eV of this program's on average (1.0% of their mean size), and 0.04 eV at worst."], "outcome": "Its barrier is unknown, which doesn't show that the step is slow. DFT converged no saddle on the lowest proposed path, and gave no sound estimate of its top.", "reaction_energy_eV": {"covered": {"rev-vdW-DF2": 0.29, "r²SCAN+rVV10": 0.51, "optB88-vdW": 0.23, "RPBE": 0.47, "range": "0.28 eV, 75% of their mean size (0.28 eV without RPBE)", "signs": "agree"}, "clean": {"rev-vdW-DF2": 0.36, "r²SCAN+rVV10": 0.45, "optB88-vdW": 0.37, "RPBE": 0.64}}, "doubts": ["Some of these results are doubtful; see the notes after them."], "notes_on_the_results": {"doubts": ["Ta(CH3C(CH2)(CH3)N)* moves an atom of the slab or the layer by 1.33 Å, so it doesn't simply lie on the face as that was cut.", "Ta* moves an atom of the slab or the layer by 1.49 Å, so it doesn't simply lie on the face as that was cut.", "In rev-vdW-DF2 1 of 4 starts of Ta* didn't stay as they were. The lowest of those moved an atom of the surface by 1.8 Å, 0.09 eV above the given state.", "The layer itself may not last. In rev-vdW-DF2 a structure of it in which a copy rose out of contact with the slab lay 0.34 eV lower, and was set aside."]}, "run_times": ["a search for a fragment's layers with the learned potential PET-MAD (120 atoms): 3,167 s on 16 vCPUs (AMD EPYC).", "anneals by molecular dynamics, and relaxations with a learned potential, and not DFT (111 atoms): 125 s on one shared H100.", "relaxations with a learned potential, and not DFT (111 atoms): 2 s on one shared H100.", "rev-vdW-DF2 relaxation of a slab in our DFT code, 4 runs (111 atoms): 98 to 150 s each on 16 vCPUs (AMD EPYC).", "rev-vdW-DF2 single point on a slab in our DFT code, with a search for lower electronic states, 3 runs (111 atoms): 49 to 649 s each on 16 vCPUs (AMD EPYC, Intel Xeon).", "a search for a fragment's poses with the learned potential PET-MAD (125 atoms): 1,603 s on 16 vCPUs (AMD EPYC).", "a search for a step's saddles with the learned potential PET-MAD, 2 runs (125 atoms): 1,630 to 2,000 s each on 16 vCPUs (AMD EPYC, Intel Xeon).", "rev-vdW-DF2 search for a saddle and its ends in our DFT code, with the learned potential PET-MAD choosing the steps (125 atoms): 14,117 s on 16 vCPUs (Intel Xeon).", "r²SCAN+rVV10 single point on a slab in our DFT code, with a search for lower electronic states (111 atoms): 284 s on 16 vCPUs (AMD EPYC).", "optB88-vdW single point on a slab in our DFT code, with a search for lower electronic states (111 atoms): 129 s on 16 vCPUs (Intel Xeon).", "RPBE single point on a slab in our DFT code, with a search for lower electronic states (111 atoms): 122 s on 16 vCPUs (AMD EPYC).", "rev-vdW-DF2 relaxation of a held top in our DFT code, with the learned potential PET-MAD choosing the steps (125 atoms): 250 s on 16 vCPUs (AMD EPYC)."]}